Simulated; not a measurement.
{"formula": "Sm2TbYN4", "space_group": "P2/m", "property": "band gap", "method": {"name": "HSE06, without phonons or spin–orbit coupling", "program": "our DFT code", "known_error": "In our tests on six semiconductors with 4f electrons in the core, HSE06's gap was narrower than the measured one, mostly an edge of absorption, by 0.35 eV on average and by up to 0.6."}, "notes": ["Real 4f levels can lie within the gap, and absorb light below it.", "Coordinates of k are in the reciprocal axes of the conventional cell.", "The remaining notes are on the crystal's structure and ground state.", "Sm and Tb are calculated as trivalent, with their 4f electrons held in the core, so those moments and levels are left out. Their PAW files are pslibrary's, regenerated with an added f projector that was set by agreement with VASP.", "Sm's empty 4f level may really lie below the conduction band, and narrow the gap."], "structure": {"cell": {"a": 6.102, "b": 3.523, "c": 6.105, "beta": 109.46}, "sites": [["Sm", "1a", 0, 0, 0], ["Sm", "1e", 0.5, 0.5, 0], ["Tb", "1f", 0, 0.5, 0.5], ["Y", "1g", 0.5, 0, 0.5], ["N", "2m", 0.2485, 0, 0.7441], ["N", "2n", 0.2525, 0.5, 0.2562]], "relaxed_in": "r²SCAN", "starting_structure": "a calculated one from the Alexandria database"}, "values": {"band_gap_eV": 0.77, "gap_type": "direct", "valence_top_at": "Γ", "conduction_bottom_at": "Γ", "least_direct_gap_eV": 0.77}, "ground_state": {"method": "r²SCAN", "program": "our DFT code", "energy_above_hull_meV_per_atom": 7, "band_gap_eV": 0.29, "magnetic_order_without_4f_moments": "none"}, "notes_on_the_results": {"notes": ["The conduction bands are as low at the zone-boundary point k = (0.5, 0.5, −0.5), to within 0.01 eV."]}, "run_times": {"this_property": ["Our DFT code, HSE06 single point with band energies, 2 runs (8 atoms, 128 k-points): 1.7 min (bands at 2 k-points) and 2.9 min (bands at 5 k-points) on 16 vCPUs (Intel Xeon)."]}}